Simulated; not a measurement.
{"material": "Al0.83Sc0.17N with Lu on 2.08% of the cation sites, stress-free", "series": ["Wurtzites with 1 Lu on cation sites, in a cell of 48 formula units, stress-free: the host changes", "Al0.83Sc0.17N with 1 X on cation sites, in a cell of 48 formula units, stress-free: the element X changes", "Al0.83Sc0.17N with n Lu on cation sites, in a cell of 48 formula units, stress-free: the number n changes"], "method": "Plane-wave PAW DFT in our DFT code, with static nuclei, in a neutral periodic cell of 48 formula units, Al39Sc8LuN48. Structures were searched with the learned potential PET-MAD, which also proposed the steps, and relaxed on r²SCAN+rVV10's forces at the k-point (¼, ¼, ¼). Values in r²SCAN, PBEsol and LDA are each relaxed again in that functional, on its own lattice, and HSE06's are single points on the r²SCAN+rVV10 structures. Energies, gaps and charges are taken on four k-points that include Γ, after a search for lower electronic states, which also tries spin in the main method, and in the others if the gap is narrow. A gap is between the last filled and the first empty level there, a defect's included. The smooth cutoff is centred at 570 eV, or 510 eV in HSE06. The cell's size and c/a are free, and it keeps its hexagonal or cubic shape. The cations are in one fixed quasi-random arrangement. Coordinations are Hoppe's effective ones, with their weighted bond lengths. The layered structure is the wurtzite's own cell, relaxed with each column's mean buckling held at zero, so it needn't be a minimum. Rock salt and zinc blende have a quasi-random arrangement of their own. Two cells' levels are lined up by the mean electrostatic potential at their N atoms. There is no vibrational, surface or interface energy.", "known_errors": ["The checks against measurements give mean differences, for r²SCAN+rVV10 unless another method is named. Our marks were set beforehand. A value's is in brackets, and changes between compositions or stresses have to be within 50% of their size, with 80% going the right way.", "The lattice constant a, against AlScN and GaScN films: 0.8% off on 13 values (mark 1%); the changes are 31% off; 9 of 9 go the right way. This met our marks.", "The ratio c/a, against AlScN, AlBN, GaScN and ZnMgO films: 0.9% off on 20 values (mark 1.5%); the changes are 33% off; 12 of 12 go the right way. This met our marks.", "The HSE06 gap, against AlScN, AlBN, AlYN and ZnMgO films: 12% off on 13 values (mark 10%); the changes are 39% off; 7 of 8 go the right way. This missed our marks.", "The dopant's share past which rock salt is lower than wurtzite, against where it first appears in films: 33% off on 4 values (mark 25%). This missed our marks. It's 49% against 35 to 40% in AlScN, 37% against 58% in ZnMgO, and 19% against 30% in AlCrN.", "Other dopants weren't checked, nor the effects of vacancies or strain.", "VASP's r²SCAN+rVV10 differs by 1% on 7 energies (of 339 meV per formula unit on average).", "In undoped crystals, on 33 energies (of 350 meV per formula unit on average), the differences from the RPA are 3% for r²SCAN+rVV10, 5% for r²SCAN, 9% for PBEsol, 6% for LDA and 4% for HSE06.", "A doped cell's stress-free phases are searched twice, the second time harder. So a lower form may remain.", "Another quasi-random arrangement of the dopants changed 36 energies between phases by 5% on average, and 27 meV per formula unit at most."], "energy_over_the_wurtzite_phase_meV_per_formula_unit": {"layered hexagonal (held flat)": {"r²SCAN+rVV10": 142.2, "r²SCAN": 152.9, "PBEsol": 104.3, "LDA": 97.0, "HSE06": 140.3, "methods_agree_on_the_sign": "yes"}, "rock salt": {"r²SCAN+rVV10": 212.6, "r²SCAN": 256.7, "PBEsol": 125.4, "LDA": 107.4, "HSE06": 212.8, "methods_agree_on_the_sign": "yes"}, "zinc blende": {"r²SCAN+rVV10": 76.3, "r²SCAN": 76.0, "PBEsol": 71.4, "LDA": 73.3, "HSE06": 80.4, "methods_agree_on_the_sign": "yes"}}, "lowest_of_these": {"r²SCAN+rVV10": "wurtzite", "r²SCAN": "wurtzite", "PBEsol": "wurtzite", "LDA": "wurtzite", "HSE06": "wurtzite"}, "changes": {"from": "AlN with Sc on 16.7% of the cation sites, stress-free", "the layered hexagonal (held flat) phase's energy over the wurtzite phase's, in meV per formula unit": {"r²SCAN+rVV10": -0.5, "r²SCAN": -0.4, "PBEsol": -1.0, "LDA": -1.0, "HSE06": -0.3, "methods_agree_on_the_sign": "too close to tell"}, "the rock salt phase's energy over the wurtzite phase's, in meV per formula unit": {"r²SCAN+rVV10": 6.2, "r²SCAN": 6.6, "PBEsol": 7.0, "LDA": 7.8, "HSE06": 8.5, "methods_agree_on_the_sign": "yes"}, "the zinc blende phase's energy over the wurtzite phase's, in meV per formula unit": {"r²SCAN+rVV10": 0.2, "r²SCAN": 0.2, "PBEsol": 0.7, "LDA": 0.7, "HSE06": 0.1, "methods_agree_on_the_sign": "too close to tell"}, "the wurtzite phase's gap, in eV": {"r²SCAN+rVV10": -0.02, "r²SCAN": -0.02, "PBEsol": -0.01, "LDA": 0.0, "HSE06": -0.05, "methods_agree_on_the_sign": "too close to tell"}, "the wurtzite phase's last filled and first empty levels, in eV": {"HSE06": [-0.02, -0.08]}}, "phases": {"wurtzite": {"search": "PET-MAD relaxed 51 starts, of which 51 kept this phase, and r²SCAN+rVV10 refined 2.", "r²SCAN+rVV10": {"a_A": 3.19, "c_A": 5.018, "c_over_a": 1.573, "mean_u": 0.3868, "least_and_most_buckling_of_a_column_A": [0.36, 0.64], "volume_per_cation_site_A3": 22.11, "by_element": {"Al": {"coordination": 4.0, "bond_A": 1.901, "bader_charge_e": 2.5}, "Lu": {"coordination": 4.0, "bond_A": 2.118, "bader_charge_e": 1.91}, "Sc": {"coordination": 4.0, "bond_A": 2.063, "bader_charge_e": 1.88}, "N": {"coordination": 3.9, "bond_A": 1.92, "bader_charge_e": -2.38}}}, "r²SCAN": {"a_A": 3.194, "c_A": 5.028}, "PBEsol": {"a_A": 3.197, "c_A": 5.016}, "LDA": {"a_A": 3.173, "c_A": 4.971}, "gap_eV": {"r²SCAN+rVV10": 4.24, "r²SCAN": 4.26, "PBEsol": 3.73, "LDA": 3.73, "HSE06": 5.11}}, "layered hexagonal (held flat)": {"r²SCAN+rVV10": {"a_A": 3.374, "c_A": 4.227, "c_over_a": 1.253, "mean_u": 0.5, "least_and_most_buckling_of_a_column_A": [0.0, 0.0], "volume_per_cation_site_A3": 20.83, "by_element": {"Al": {"coordination": 4.6, "bond_A": 1.965, "bader_charge_e": 2.52}, "Lu": {"coordination": 4.8, "bond_A": 2.139, "bader_charge_e": 1.92}, "Sc": {"coordination": 4.9, "bond_A": 2.092, "bader_charge_e": 1.88}, "N": {"coordination": 4.6, "bond_A": 1.985, "bader_charge_e": -2.4}}}, "r²SCAN": {"a_A": 3.378, "c_A": 4.233}, "PBEsol": {"a_A": 3.383, "c_A": 4.222}, "LDA": {"a_A": 3.357, "c_A": 4.181}, "gap_eV": {"r²SCAN+rVV10": 2.55, "r²SCAN": 2.56, "PBEsol": 2.13, "LDA": 2.08, "HSE06": 3.44}, "last_filled_and_first_empty_levels'_shifts_from_the_wurtzite_phase_eV": {"HSE06": [1.35, -0.32]}}, "rock salt": {"search": "PET-MAD relaxed 51 starts, of which 51 kept this phase, and r²SCAN+rVV10 refined 2.", "r²SCAN+rVV10": {"a_A": 4.146, "volume_per_cation_site_A3": 17.82, "by_element": {"Al": {"coordination": 5.9, "bond_A": 2.05, "bader_charge_e": 2.53}, "Sc": {"coordination": 5.9, "bond_A": 2.142, "bader_charge_e": 1.89}, "Lu": {"coordination": 5.9, "bond_A": 2.172, "bader_charge_e": 1.94}, "N": {"coordination": 5.8, "bond_A": 2.064, "bader_charge_e": -2.41}}}, "r²SCAN": {"a_A": 4.152}, "PBEsol": {"a_A": 4.15}, "LDA": {"a_A": 4.116}, "gap_eV": {"r²SCAN+rVV10": 2.25, "r²SCAN": 2.27, "PBEsol": 1.76, "LDA": 1.68, "HSE06": 3.17}, "last_filled_and_first_empty_levels'_shifts_from_the_wurtzite_phase_eV": {"HSE06": [1.25, -0.68]}}, "zinc blende": {"search": "PET-MAD relaxed 51 starts, of which 51 kept this phase, and r²SCAN+rVV10 refined 2.", "r²SCAN+rVV10": {"a_A": 4.463, "volume_per_cation_site_A3": 22.23, "by_element": {"Al": {"coordination": 4.0, "bond_A": 1.903, "bader_charge_e": 2.49}, "Sc": {"coordination": 4.0, "bond_A": 2.062, "bader_charge_e": 1.86}, "Lu": {"coordination": 4.0, "bond_A": 2.13, "bader_charge_e": 1.9}, "N": {"coordination": 3.9, "bond_A": 1.923, "bader_charge_e": -2.37}}}, "r²SCAN": {"a_A": 4.469}, "PBEsol": {"a_A": 4.47}, "LDA": {"a_A": 4.434}, "gap_eV": {"r²SCAN+rVV10": 3.39, "r²SCAN": 3.43, "PBEsol": 2.86, "LDA": 2.88, "HSE06": 4.14}, "last_filled_and_first_empty_levels'_shifts_from_the_wurtzite_phase_eV": {"HSE06": [-0.03, -0.99]}}}, "r²SCAN+rVV10_structure_of_the_wurtzite_phase": {"cell_A": [[9.571, 0.0, 0.0], [0.0, 11.051, 0.0], [0.0, 0.0, 10.035]], "fractional_positions": {"Al": "0.0020 0.0012 0.0010; 0.1656 0.2469 0.9997; 0.9996 0.1630 0.2500; 0.1628 0.4044 0.2491; 0.9956 0.0003 0.5008; 0.1607 0.2492 0.5009; 0.9987 0.1664 0.7505; 0.1636 0.4103 0.7527; 0.0038 0.4963 0.9933; 0.1658 0.7555 0.9959; 0.1636 0.9247 0.2486; 0.9963 0.4971 0.5111; 0.1597 0.7555 0.5086; 0.9976 0.6668 0.7520; 0.1618 0.9225 0.7537; 0.3307 0.0006 0.0026; 0.4996 0.2508 0.0028; 0.3330 0.1711 0.2484; 0.5031 0.4080 0.2511; 0.5042 0.2465 0.4983; 0.3316 0.1626 0.7520; 0.3307 0.4933 0.0084; 0.4986 0.7521 0.9972; 0.5030 0.9240 0.2522; 0.5075 0.7541 0.5055; 0.4998 0.9193 0.7499; 0.8339 0.2493 0.9973; 0.6673 0.1639 0.2537; 0.6721 0.9994 0.5030; 0.8341 0.2490 0.5041; 0.6681 0.1659 0.7478; 0.8358 0.4162 0.7533; 0.6643 0.4994 0.9975; 0.8363 0.7526 0.9941; 0.8334 0.9235 0.2531; 0.6741 0.5007 0.5060; 0.8335 0.7506 0.5101; 0.6725 0.6703 0.7527; 0.8387 0.9174 0.7489", "Lu": "0.0016 0.6685 0.2481", "Sc": "0.3318 0.0015 0.4919; 0.5013 0.4106 0.7455; 0.3346 0.6724 0.2401; 0.3295 0.4965 0.4844; 0.3316 0.6681 0.7470; 0.6680 0.0007 0.9941; 0.8334 0.4090 0.2458; 0.6649 0.6719 0.2452", "N": "0.9989 0.0024 0.1912; 0.1644 0.2429 0.1893; 0.9972 0.1644 0.4419; 0.1454 0.4086 0.4376; 0.9992 0.0038 0.6904; 0.1650 0.2460 0.6925; 0.9996 0.1663 0.9403; 0.1688 0.4114 0.9418; 0.0122 0.4871 0.1783; 0.1709 0.7706 0.1803; 0.9985 0.6637 0.4642; 0.1500 0.9132 0.4370; 0.0014 0.4981 0.7015; 0.1525 0.7605 0.6973; 0.0018 0.6649 0.9449; 0.1662 0.9214 0.9427; 0.3339 0.0054 0.1991; 0.5028 0.2450 0.1931; 0.3315 0.1832 0.4367; 0.5190 0.4101 0.4437; 0.3303 0.9981 0.6987; 0.4989 0.2319 0.6858; 0.3339 0.1665 0.9440; 0.4964 0.4162 0.9520; 0.3319 0.4826 0.2039; 0.5005 0.7693 0.1826; 0.3327 0.6838 0.4552; 0.5151 0.9142 0.4412; 0.3201 0.4916 0.6887; 0.5143 0.7571 0.6935; 0.3319 0.6616 0.9606; 0.4863 0.9129 0.9375; 0.6672 0.0032 0.2011; 0.8328 0.2328 0.1861; 0.6705 0.1644 0.4446; 0.8346 0.4152 0.4548; 0.6704 0.9997 0.6974; 0.8337 0.2503 0.6941; 0.6652 0.1803 0.9355; 0.8333 0.4165 0.9448; 0.6551 0.4949 0.1843; 0.8295 0.7690 0.1798; 0.6699 0.6661 0.4539; 0.8341 0.9148 0.4455; 0.6796 0.5070 0.6955; 0.8352 0.7524 0.6987; 0.6669 0.6679 0.9446; 0.8484 0.9136 0.9352"}}, "run_times": ["one phase's search with PET-MAD, and its r²SCAN+rVV10 relaxations in our DFT code (96 atoms): 133 s on 4 vCPUs (AMD EPYC).", "one phase's search with PET-MAD, and its r²SCAN+rVV10 relaxations in our DFT code, 5 runs (96 atoms): 118 to 257 s each on 8 vCPUs (AMD EPYC).", "one route's r²SCAN+rVV10 relaxations and elastic bands in our DFT code, with starts and steps from PET-MAD (96 atoms): 847 s on 8 vCPUs (AMD EPYC).", "r²SCAN+rVV10 single points in our DFT code, with a search for lower electronic states and Bader charges (96 atoms): 483 s on 16 vCPUs (AMD EPYC).", "the phases, bands and saddle relaxed again in r²SCAN, in our DFT code, with steps from PET-MAD (96 atoms): 605 s on 8 vCPUs (AMD EPYC).", "r²SCAN single points in our DFT code, with a search for lower electronic states (96 atoms): 227 s on 16 vCPUs (Intel Xeon).", "the phases, bands and saddle relaxed again in PBEsol, in our DFT code, with steps from PET-MAD (96 atoms): 479 s on 8 vCPUs (AMD EPYC).", "PBEsol single points in our DFT code, with a search for lower electronic states (96 atoms): 51 s on 16 vCPUs (AMD EPYC).", "the phases, bands and saddle relaxed again in LDA, in our DFT code, with steps from PET-MAD (96 atoms): 334 s on 8 vCPUs (AMD EPYC).", "LDA single points in our DFT code, with a search for lower electronic states (96 atoms): 45 s on 16 vCPUs (AMD EPYC).", "HSE06 single points in our DFT code, with a search for lower electronic states (96 atoms): 43 s on one H200."]}